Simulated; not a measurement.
{"series": "A radical breaks one of a surface atom's bonds (the etchant: H; the surface: Si₀.₅Ge₀.₅(100)-(2×1), with one X on each dimer atom; the site: atom 54, (*Ge)(*Si)GeX₂; the bond: to *Ge (a back bond); the atom's end groups: X₂; the atom's bonds to the solid: 2; the atom that the radical attacks: the reacting one; the earlier steps: 1 × X₂)", "what_changes": "the halogen X", "about": "These values are gathered from the members' own records, and the series may have further members that aren't given here. A pair of members is compared in the methods that have both. The methods disagree on it if two put it in opposite orders, each by more than any stated margin, and it's otherwise too close to tell if one is within that margin. Signs are counted likewise. A percentage is null where the mean size is within the margin. Agreement between methods doesn't show that they're right.", "quantities": [{"quantity": "the reaction energy, in eV", "methods_and_checks": ["Plane-wave PAW DFT on slabs in VASP 6.6.1, with no zero-point terms. A learned potential proposed the structures, r²SCAN+rVV10 converged them, and any other method is a single point on those. For five abstractions of H from silanes and germane by H or Br atoms in the gas, whose measured activation energies are 0.03 to 0.22 eV, r²SCAN+rVV10 and HSE06-D3(BJ) gave no barrier, and CCSD(T) on r²SCAN+rVV10's paths was 67% too low, so all missed our mark. The highest step of one atom's removal didn't predict the measured activation energies of eight whole etches of Si and SiO₂, and missed our mark. Three of those, all by halogens or their atoms, had a stage for which no path to a stable product was found, and the other five were off by 0.8 eV on average (about 80%). These checks, and any counts of repeated searches, are from calculations in our DFT code, another code. The quickest 26 of 28 steps that were searched afresh in both codes had the same sort of outcome, though in one a search found only a part of the path. Their r²SCAN+rVV10 barriers and other energies differed by a mean 0.018 eV (under 2%), and by at most 0.05 eV but for two reaction energies (0.13 and 0.28 eV), whose searches probably found different products. The other 2 weren't compared. RPBE has no dispersion term, so can put a state that dispersion binds, as it does a large adsorbed molecule, far too high. The methods' agreement is therefore also counted without it. A value “on a cluster” is a hybrid's on the slab, corrected to the named method on a cluster that is cut from it, and so isn't independent of that hybrid's."], "members": [{"member": "F", "note": "Its own record lists a doubt. It's to the lowest product found. The path's own is -1.07 eV in r²SCAN+rVV10.", "r²SCAN+rVV10": -1.34, "HSE06-D3(BJ)": -1.2, "rev-vdW-DF2": -1.44, "RPBE": -1.21}, {"member": "Cl", "note": "Its own record lists a doubt. Its layer is crowded, and the value includes that strain or its relief. It's to the lowest product found. The path's own is -1.85 eV in r²SCAN+rVV10.", "r²SCAN+rVV10": -1.95, "HSE06-D3(BJ)": -1.87, "rev-vdW-DF2": -1.94, "RPBE": -1.62}], "agreement": {"margin": 0.03, "all methods but RPBE": {"on_each_member's_sign": {"agree": 2, "disagree": 0}, "on_each_pair's_order": {"agree": 1, "disagree": 0}}, "all methods": {"on_each_member's_sign": {"agree": 2, "disagree": 0}, "on_each_pair's_order": {"agree": 1, "disagree": 0}}, "HSE06-D3(BJ) against r²SCAN+rVV10": {"on_each_member's_sign": {"agree": 2, "disagree": 0}, "on_each_pair's_order": {"agree": 1, "disagree": 0}, "mean_difference": 0.11, "mean_absolute_difference_as_percent_of_the_mean_size": 6.7, "mean_absolute_difference_in_changes_between_members_as_percent_of_their_mean_size": 9.8}, "rev-vdW-DF2 against r²SCAN+rVV10": {"on_each_member's_sign": {"agree": 2, "disagree": 0}, "on_each_pair's_order": {"agree": 1, "disagree": 0}, "mean_difference": -0.045, "mean_absolute_difference_as_percent_of_the_mean_size": 3.3, "mean_absolute_difference_in_changes_between_members_as_percent_of_their_mean_size": 18.0}, "RPBE against r²SCAN+rVV10": {"on_each_member's_sign": {"agree": 2, "disagree": 0}, "on_each_pair's_order": {"agree": 1, "disagree": 0}, "mean_difference": 0.23, "mean_absolute_difference_as_percent_of_the_mean_size": 14.0, "mean_absolute_difference_in_changes_between_members_as_percent_of_their_mean_size": 32.8}}}]}